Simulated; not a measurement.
{"formula": "CaZn(AsO4)(OH)", "space_group": "P2_12_12_1", "property": "spin–orbit splittings at the band edges", "method": {"name": "r²SCAN with spin–orbit coupling", "program": "dft", "known_error": "In our tests on 11 semiconductors with no atom heavier than tellurium, r²SCAN's split-off energies were typically 5% under the measured ones (in Carrier and Wei, arXiv:cond-mat/0403409), while its gaps are usually too narrow, and its spin splittings have had only one test against measurement (Sakano et al., arXiv:1205.3005)."}, "notes": ["The bands, and so the gap, were made self-consistent with spin–orbit coupling, with no atom moved.", "The remaining notes are on the crystal's structure and ground state.", "The gap in r²SCAN is typically 20 to 30% too narrow, by our tests."], "values": {"r²SCAN_gap_without_the_coupling_eV": 3.5, "r²SCAN_gap_with_the_coupling_eV": 3.5, "valence_top_at": "Γ", "conduction_bottom_at": "Γ", "valence_spin_splitting_meV": 1, "valence_spin_splitting_coefficient_α_eV_Å": "under 0.05", "conduction_spin_splitting_meV": 0, "conduction_spin_splitting_coefficient_α_eV_Å": "under 0.05"}, "structure": {"cell": {"a": 5.922, "b": 7.496, "c": 9.03}, "sites": [["Ca", "4a", 0.024, 0.1308, 0.1718], ["Zn", "4a", 0.242, 0.2647, 0.5064], ["H", "4a", 0.0218, -0.0059, 0.4796], ["As", "4a", 0.0172, 0.624, 0.6766], ["O", "4a", 0.0083, 0.1079, 0.4272], ["O", "4a", 0.0108, 0.9482, 0.9424], ["O", "4a", 0.0916, 0.793, 0.5623], ["O", "4a", 0.2309, 0.152, 0.7324], ["O", "4a", 0.2433, 0.6036, 0.791]], "relaxed_in": "r²SCAN", "starting_structure": "a measured one from the Crystallography Open Database"}, "ground_state": {"method": "r²SCAN", "program": "dft", "energy_above_hull_meV_per_atom": 0, "magnetic_order": "none"}, "notes_on_the_results": {"notes": ["Without the coupling, neither edge is a threefold level that lies clear of the other bands, so no split-off energy is given.", "Spins at the valence edge: the band's two branches lie within 1 meV of each other. Near Γ they have no splitting that is linear in k, or one with a coefficient under 0.05 eV Å.", "Spins at the conduction edge: the band's two branches lie within 1 meV of each other. Near Γ they have no splitting that is linear in k, or one with a coefficient under 0.05 eV Å."]}, "run_times": {"this_property": ["r²SCAN+SOC single point with band energies (36 atoms, 24 k-points, with a search for the band edges): 16 min on 16 vCPUs (AMD EPYC)."]}}